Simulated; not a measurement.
{"formula": "Nd2B6O10(OH)4·H2O", "space_group": "C2/c", "property": "band gap", "method": {"name": "HSE06, without phonons or spin–orbit coupling", "program": "our DFT code"}, "notes": ["HSE06's band edges were sought on its k-mesh, at points where the ground state's bands lie at or near their edges, and where its own levels pointed to a narrower gap. So a place that symmetry doesn't fix is usually taken from those bands, and is only rough.", "Real 4f levels can lie within the gap, and absorb light below it.", "Coordinates of k are in the reciprocal axes of the conventional cell.", "The remaining notes are on the crystal's structure and ground state.", "Nd is calculated as trivalent, with its 4f electrons held in the core, so their moment and levels are left out. Its PAW file is pslibrary's, regenerated with an added f projector that was set by agreement with VASP."], "structure": {"cell": {"a": 21.616, "b": 4.358, "c": 12.106, "beta": 108.42}, "sites": [["Nd", "8f", 0.2022, 0.0609, 0.3327], ["H", "8f", 0.0145, 0.3388, 0.9305], ["H", "8f", 0.0059, 0.0823, 0.1908], ["H", "8f", 0.0742, 0.3881, 0.3016], ["B", "8f", 0.0779, 0.2469, 0.5816], ["B", "8f", 0.1372, 0.4791, 0.9618], ["B", "8f", 0.1817, 0.0286, 0.5753], ["O", "4e", 0, 0.2246, 0.25], ["O", "8f", 0.0228, 0.2067, 0.6115], ["O", "8f", 0.0804, 0.4611, 0.5007], ["O", "8f", 0.1208, 0.4447, 0.3361], ["O", "8f", 0.131, 0.0647, 0.6355], ["O", "8f", 0.1574, 0.1628, 0.9727], ["O", "8f", 0.193, 0.3318, 0.5287], ["O", "8f", 0.2418, 0.0657, 0.1619]], "relaxed_in": "r²SCAN+rVV10", "starting_structure": "a measured one from the Crystallography Open Database"}, "values": {"band_gap_eV": 7.32, "gap_type": "indirect", "valence_top_at": "Γ", "conduction_bottom_at": "near k = (1, 0.2, 0)", "least_direct_gap_eV": 7.39, "least_direct_gap_at": "near k = (0, 0.13, 0)"}, "ground_state": {"method": "r²SCAN+rVV10", "program": "our DFT code", "energy_above_hull_meV_per_atom": 0, "band_gap_eV": 6.06, "magnetic_order_without_4f_moments": "none"}, "notes_on_the_results": {"on_the_method": {"known_error": "In our tests on 19 crystals other than halides to which it gave over 6 eV, HSE06 missed the measured gap, mostly an edge of absorption, by 0.65 eV on average, and was usually too narrow."}}, "run_times": {"this_property": ["Our DFT code, HSE06 single point with band energies (58 atoms, 15 k-points, bands at 7 k-points): 7.9 min on 16 vCPUs (AMD EPYC)."]}}